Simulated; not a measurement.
{"formula": "AgNi2CoF8", "space_group": "Cmmm", "property": "core-level shift in X-ray photoemission", "of": {"line": "F 1s", "reference": "LiF, in space group 225"}, "method": {"name": "r²SCAN without a U or spin–orbit coupling, with a core electron lifted to the Fermi level on one atom in a supercell of 48 atoms, and the valence electrons relaxed (ΔSCF). Our own script subtracts the reference crystal's result", "program": "VASP 6.6.1, with our DFT code and pydefect 0.10.1 for a charged supercell's images", "known_error": "We have set no line of F against a measurement. Counted from the valence band's top, O's line in four ionic oxides came out 1.1 to 1.4 eV too high in our tests, and any such error in the reference's line makes this shift too low."}, "notes": ["The reference is counted from its valence band's top, so the shift is higher than it would be from its Fermi level, by up to its gap. The reference's hole is corrected for its periodic images, and that is subtracted with it.", "A positive shift is a higher binding energy than the reference's. The initial-state part is from the level's depth in the ground state, and the screening part is positive where the hole is screened less well than in the reference. Satellites, vibrations and surfaces are left out.", "The level's depth is from the crystal's own cell, and the screening part from two runs of the supercell with the same settings, with the hole and without. There the hole's atom is a species of its own, and the others may have softer PAW files.", "The reference was calculated at its measured structure.", "The remaining notes are on the crystal's structure and ground state.", "r²SCAN+U can choose the wrong magnetic order, or give one to a crystal that really has none."], "caution": "Some of these results are doubtful; see the notes after them.", "values": {"binding_energy_shift_eV": null, "counted_from": "the Fermi level", "reference_counted_from": "the valence band's top"}, "structure": {"cell": {"a": 6.67, "b": 6.694, "c": 6.491}, "sites": [["Ag", "2a", 0, 0, 0], ["Ni", "4l", 0, 0.5, 0.2586], ["Co", "2d", 0, 0, 0.5], ["F", "4g", 0.3169, 0, 0], ["F", "4h", 0.3048, 0, 0.5], ["F", "8n", 0, 0.2067, 0.2769]], "relaxed_in": "r²SCAN+U (U = 2.4 eV on Ni and 2.3 eV on Co)", "starting_structure": "a calculated one from the Alexandria database"}, "ground_state": {"method": "r²SCAN+U", "program": "our DFT code", "energy_above_hull_meV_per_atom": 36, "magnetic_order": "ferrimagnetic"}, "notes_on_the_results": {"notes": ["A magnetic oxide or halide that has no gap here may be a false metal, whose orbitals can rearrange throughout the supercell once the hole lowers the symmetry, and so make the hole too cheap. In a cell of 24 atoms a hole's cost differs by 0.33 eV, for that reason or another, so these numbers aren't counted as this crystal's values.", "Only the shift is given, since we have no measured line of the reference to set a scale.", "These are the figures that aren't counted. F1: 1.28 eV higher than in LiF: +3.83 from the level's depth in the ground state, and −2.55 from the screening of the hole. F2: 1.82 eV higher than in LiF: +3.87 from the level's depth in the ground state, and −2.05 from the screening of the hole. F3: 1.26 eV higher than in LiF: +3.66 from the level's depth in the ground state, and −2.40 from the screening of the hole. Their mean over the atoms is 1.41 eV higher than in LiF: +3.76 from the level's depth in the ground state, and −2.35 from the screening of the hole.", "The spins were started in the crystal's ferrimagnetic order, but without its U. The reference, LiF, is calculated with no moments allowed, so any shift includes what the moments themselves do.", "The line of LiF is counted from r²SCAN's valence top, which usually lies too high in a salt. A metal has no such error to cancel that, so its energy here may be too low by 1 eV or more.", "Its ground state has a gap, but any that it has in VASP's r²SCAN is too narrow to be told from none on this mesh, so it is treated as a metal.", "The remaining notes are on the crystal's structure and ground state.", "The crystal has moments on Ag, which has no U, and in our tests on such compounds so narrow a gap in r²SCAN+U was typically a seventh of HSE06's."]}, "run_times": {"this_property": ["Our DFT code, r²SCAN DFPT permittivity and Born charges with their ground state (2 atoms, 8×8×8 k-mesh, further k-points of its own for the field's response): 19 s on 4 vCPUs (Intel Xeon).", "pydefect, image-charge correction: 2 s on 4 vCPUs (AMD EPYC).", "Its runs, timed or not, include those on its reference."]}}